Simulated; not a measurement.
{"formula": "SrLaY2Fe", "space_group": "P4/mmm", "property": "magnetic ordering temperature, exchange couplings and magnons", "method": {"name": "r²SCAN linear response, with a classical Monte Carlo", "program": "The DFT code and UppASD 6.0.2"}, "notes": ["The spins are turned slightly, with all the electrons free to relax, and the energy is mapped on E = −Σ J e·e over pairs of unit vectors, so a positive J favours parallel spins.", "The Curie–Weiss temperature is much rougher than an ordering temperature, and can have the wrong sign where couplings compete.", "A coupling's neighbours are the number of such pairs that an atom of its first site has, on average.", "The remaining notes are on the crystal's structure and ground state.", "r²SCAN puts the magnetic metals Cr, Fe and Co too low in energy beside many of their compounds, so one that has been made can seem unstable, most of all where that element is among its competing phases.", "r²SCAN can give a metal moments that are too large, or that the real one lacks, and can choose the wrong order."], "caution": "Some of these results are doubtful; see the notes after them.", "values": {"neel_temperature_K": 285, "mean_field_temperature_K": 386, "curie_weiss_temperature_K": 81, "model_keeps_the_order": true, "magnon_bandwidth_meV": 203, "fastest_magnon_speed_km_per_s": 65, "mean_spins_by_hirshfeld_partitioning_μB": {"Fe": 1.47}, "chief_couplings": [{"pair": "Fe–Fe", "distance_Å": 5.49, "neighbours": 2, "spins": "opposed", "J_meV": -20.9}, {"pair": "Fe–Fe", "distance_Å": 5.58, "neighbours": 4, "spins": "parallel", "J_meV": 11.5}, {"pair": "Fe–Fe", "distance_Å": 7.82, "neighbours": 8, "spins": "opposed", "J_meV": -1.3}, {"pair": "Fe–Fe", "distance_Å": 7.89, "neighbours": 4, "spins": "parallel", "J_meV": 1.3}, {"pair": "Fe–Fe", "distance_Å": 9.61, "neighbours": 8, "spins": "opposed", "J_meV": 1.5}, {"pair": "Fe–Fe", "distance_Å": 10.98, "neighbours": 2, "spins": "parallel", "J_meV": 3.2}]}, "structure": {"cell": {"a": 5.577, "c": 5.488}, "sites": [["Sr", "1a", 0, 0, 0], ["La", "1c", 0.5, 0.5, 0], ["Y", "2e", 0, 0.5, 0.5], ["Fe", "1d", 0.5, 0.5, 0.5]], "relaxed_in": "r²SCAN", "starting_structure": "a calculated one from the Alexandria database"}, "ground_state": {"method": "r²SCAN", "program": "dft", "energy_above_hull_meV_per_atom": 193, "magnetic_order": "antiferromagnetic"}, "notes_on_the_results": {"notes": ["In this calculation it is a metal. The moment on Y (0.66 μB) counts as induced, and not as a spin. Induced moments are by Hirshfeld's partitioning. The spins of Fe are given the atoms' own moments, by Hirshfeld's partitioning, since the DFT code's figure for the moment that turns with each is much smaller, or of the other sign. The magnons depend on that choice, and are rough.", "All of one atom's couplings add up to: Fe +99.7 meV. In such a sum each counts as positive where it favours this order. The model fades them out between 12 and 24 Å, and each sum is of the faded ones, though the chief couplings are given whole. In the model, parallel spins lie 39 meV per spin above this order, with the structure held.", "In the model this order is stable against every small turn, so no spiral, canting or other order lies lower.", "The magnons are from linear spin-wave theory without anisotropy. The long waves' speed in the slowest direction couldn't be settled. The higher magnons would be broadened by the electrons' spin flips.", "The response is on a k-mesh of 405 points, with a smearing of 0.1 eV.", "A metal's distant couplings converge slowly. In our test on 142 metals of up to 16 atoms, by the force theorem, a k-mesh 1.5 times as fine, with the couplings faded out by 36 Å, changed the mean-field temperature by a median 1%. It changed those stiffnesses and magnon speeds that we would give as values by a median 3%, and one in ten by over 14%, and it reversed the order's stability against small turns in 9 of the metals."]}, "run_times": {"this_property": ["r²SCAN single point (10 atoms, 75 k-points, spin-polarised, light settings): 27 s on 4 vCPUs (Intel Xeon).", "r²SCAN single point with exchange couplings (10 atoms, 405 k-points, spin-polarised): 9.8 min on 16 vCPUs (Intel Xeon).", "UppASD, classical Heisenberg Monte Carlo temperature scan with the model's ground state and spin waves (2 spins and 340 couplings per cell, supercells of some thousands of spins): 3.6 min on 2 vCPUs (AMD EPYC).", "Together these used 2.8 vCPU-hours."]}}